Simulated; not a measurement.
{"formula": "RbBa2P5O15", "space_group": "Pc", "property": "relaxed structure and ground state", "method": {"name": "optB86b-vdW", "program": "VASP 6.6.1", "in_general": "The crystal is relaxed with density functional theory in VASP, a plane-wave PAW code, using optB86b-vdW, a nonlocal van der Waals functional, with spin. DFT starts from a learned potential's guess (PET-MAD or PET-OMat) where that lies near the starting structure, and from the starting structure too where the guess goes far. A few collinear magnetic orders are tried wherever a moment survives, and the relaxation keeps the starting symmetry unless such an order lowers it. All this is at 0 K, for perfectly ordered crystals, without zero-point energy, spin–orbit coupling or a Hubbard U. VASP gives the energies, forces and stresses, and our own optimiser moves the atoms and the cell, with the stress corrected for the finite cutoff."}, "structure": {"cell": {"a": 8.693, "b": 7.307, "c": 13.867, "beta": 128.44}, "sites": [["Rb", "2a", 0.0007, 0.1379, 0.0022], ["Ba", "2a", 0.1845, 0.3402, 0.3805], ["Ba", "2a", 0.5915, 0.3734, 0.2899], ["P", "2a", 0.0915, 0.3962, 0.607], ["P", "2a", 0.3926, 0.1605, 0.9856], ["P", "2a", 0.4174, 0.151, 0.783], ["P", "2a", 0.7592, 0.3475, 0.6185], ["P", "2a", 0.807, 0.0492, 0.1884], ["O", "2a", 0.198, 0.4513, 0.1993], ["O", "2a", 0.238, 0.2273, 0.6431], ["O", "2a", 0.2976, 0.0131, 0.4816], ["O", "2a", 0.326, 0.2147, 0.8514], ["O", "2a", 0.3603, 0.3287, 0.0345], ["O", "2a", 0.4208, 0.0525, 0.2756], ["O", "2a", 0.5757, 0.3619, 0.4872], ["O", "2a", 0.595, 0.265, 0.8308], ["O", "2a", 0.6239, 0.1273, 0.0553], ["O", "2a", 0.7541, 0.1654, 0.6818], ["O", "2a", 0.8111, 0.1244, 0.291], ["O", "2a", 0.8184, 0.5006, 0.7072], ["O", "2a", 0.9368, 0.2939, 0.6152], ["O", "2a", 0.9839, 0.0799, 0.1959], ["O", "2a", 0.9913, 0.4411, 0.4742]], "relaxed_in": "optB86b-vdW", "starting_structure": "a measured one from the Crystallography Open Database", "before_relaxation": {"space_group": "Pc", "cell": {"a": 8.681, "b": 7.312, "c": 13.837, "beta": 128.5}, "sites": [["Rb", "2a", 0, 0.1419, 0], ["Ba", "2a", 0.1846, 0.3415, 0.3802], ["Ba", "2a", 0.5922, 0.3731, 0.2901], ["P", "2a", 0.092, 0.395, 0.6084], ["P", "2a", 0.3895, 0.158, 0.984], ["P", "2a", 0.4145, 0.1497, 0.7819], ["P", "2a", 0.761, 0.3446, 0.6209], ["P", "2a", 0.8058, 0.0506, 0.1867], ["O", "2a", 0.1997, 0.4541, 0.1991], ["O", "2a", 0.2359, 0.2261, 0.6442], ["O", "2a", 0.291, 0.0118, 0.4781], ["O", "2a", 0.3274, 0.2117, 0.851], ["O", "2a", 0.3575, 0.3255, 0.0327], ["O", "2a", 0.4195, 0.0506, 0.2748], ["O", "2a", 0.5796, 0.3578, 0.4915], ["O", "2a", 0.5911, 0.2612, 0.8286], ["O", "2a", 0.6195, 0.1222, 0.0555], ["O", "2a", 0.7635, 0.1626, 0.6838], ["O", "2a", 0.8168, 0.1234, 0.2912], ["O", "2a", 0.8184, 0.4955, 0.7093], ["O", "2a", 0.9381, 0.2991, 0.6175], ["O", "2a", 0.9764, 0.0848, 0.1891], ["O", "2a", 0.9928, 0.4389, 0.4768]]}}, "values": {"volume_Å3_per_atom": 15.0, "density_g_per_cm3": 3.63, "formation_energy_eV_per_atom": -2.579, "band_gap_eV": 5.28, "least_direct_gap_eV": 5.32, "magnetic_order": "none"}, "measured": ["Measured at 173 K: a = 8.681 Å, b = 7.312 Å, c = 13.837 Å and β = 128.50° (Zhao et al., Journal of the American Chemical Society, 2014; COD 4121993). The relaxed volume is 0.4% larger. In the measured cell, the relaxed fractional coordinates put every atom within 0.08 Å of its measured place."], "notes_on_the_results": {"notes": ["Relaxed RbBa₂P₅O₁₅: space group Pc, 46 atoms in the primitive cell, 15.00 Å³ per atom, 3.63 g/cm³", "Neighbours: Rb has 10 O at 2.81 to 3.54 Å [2 more O at 3.71 to 3.78 Å]. Ba1 and Ba2 have 8 O at 2.63 to 3.09 Å [more O from 3.47 Å]. P1, P2, P3, P4 and P5 have 4 O at 1.49 to 1.66 Å. O1, O5 and O15 have 1 P at 1.50 to 1.51 Å, 2 Ba at 2.71 to 2.95 Å and 1 Rb at 3.10 to 3.19 Å. O2 and O10 have 2 P at 1.61 to 1.66 Å (127 to 137° apart) and 1 Rb at 3.19 to 3.54 Å. O3 and O6 have 1 P at 1.49 to 1.50 Å, 1 Ba at 2.63 to 2.72 Å and 1 Rb at 2.98 to 3.30 Å. O4, O9 and O13 have 2 P at 1.60 to 1.64 Å (130 to 138° apart). O7 and O12 have 1 P at 1.50 Å and 2 Ba at 2.74 to 2.98 Å. O8 and O14 have 1 P at 1.49 to 1.50 Å, 1 Ba at 2.70 to 2.77 Å and 1 Rb at 2.81 to 2.92 Å. O11 has 1 P at 1.50 Å, 2 Ba at 2.63 and 3.09 Å and 1 Rb at 2.99 Å. The shortest Ba–P distance is 3.39 Å and Rb–P 3.56 Å.", "Formation energy: −2.579 eV per atom, from bcc Rb (space group Im-3m), bcc Ba (space group Im-3m), black P (space group Cmce; measured enthalpies usually start from red P or else from white P, which lies higher) and O₂ molecules.", "Magnetism: no moments survive from a start with parallel spins.", "Band gap (optB86b-vdW): 5.28 eV, indirect, from the zone-boundary point k = (0.5, 0.5, 0) to Γ. The least direct gap is 5.32 eV, at Γ. Here k is in the reciprocal axes of the conventional cell."]}, "run_times": {"this_calculation": ["The learned potential PET-MAD, first guess at the structure, which DFT may not use (46 atoms): 21 s on 4 vCPUs (AMD EPYC).", "VASP, optB86b-vdW single point, 2 runs (46 atoms): 6.9 min (8 k-points, spin-polarised, light settings) and 7.7 min (36 k-points) on 32 vCPUs (AMD EPYC).", "The learned potential PET-OMat, finite-difference Hessian to precondition DFT's relaxation (46 atoms): 23 s on 4 vCPUs (AMD EPYC).", "VASP, optB86b-vdW relaxation (46 atoms, 8 k-points, 4 steps): 14 min on 32 vCPUs (AMD EPYC).", "VASP, optB86b-vdW single point with band energies (46 atoms, 18 k-points, bands at 81 k-points): 25 min on 32 vCPUs (AMD EPYC).", "Together these used 29 vCPU-hours."]}}